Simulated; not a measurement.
{"subject": "GaN with Y on 1.39% of the Ga sites (6.1×10²⁰ cm⁻³)", "series": ["Dopants on 1.39% of the Ga sites of GaN (6.1×10²⁰ cm⁻³)", "Y on Ga in GaN"], "host": {"name": "GaN", "space_group": "P6_3mc", "conventional_vectors_ang": {"a": [1.592, 2.757, 0.0], "b": [1.592, -2.757, 0.0], "c": [0.0, 0.0, -5.184]}, "about": "Its lattice was relaxed beforehand in our DFT code, with r²SCAN.", "conduction_edge_at": "Γ", "valence_edge_at": "Γ"}, "cell": {"about": "One neutral dopant in a periodic cell with the undoped lattice, so the dopants form an ordered array, all of them substitutional, with no pairs, clusters or compensating defects. It doesn't show whether so much can be dissolved, or how much of it would be active in a real sample. In particular, one neutral dopant can't form a negative DX centre by taking another's electron.", "formula": "Ga71N72Y", "nearest_dopants_apart_ang": 11.0, "vectors_ang": [[0.0, 11.029, 0.0], [-9.552, 5.515, 0.0], [0.0, 0.0, 15.553]]}, "structure": {"method": "r²SCAN in VASP 6.6.1 (our patched build), on a k-mesh of 3×3×3, through Γ, with our own optimiser. PBEsol first relaxed 6 starts with no symmetry in a cell of 72 atoms: the dopant on its site, with its neighbours moved out or in, with a bond broken in either of two ways, and shaken. r²SCAN then relaxed the lowest few there, each with the symmetry that it nearly had, and the best once more with no symmetry and a bond stretched. The lowest, and up to three others that might be lower at this concentration, were then relaxed in this cell. A form with less symmetry is taken only if it's lower by about 0.03 eV. In r²SCAN, a dopant whose valence differs from the replaced atom's began with a moment, and unless one is given lost it, or was lower without it. A hybrid's own relaxation, which wasn't run, might trap a carrier that this leaves free.", "site": "Ga site, beside 4 N", "point_group": "3m", "keeps_the_site's_symmetry": true, "dopant's_move_ang": 0.06, "bonds_ang": ["N 2.174", "N 2.174", "N 2.174", "N 2.198"], "the_replaced_atom's_bonds_ang": ["N 1.946", "N 1.946", "N 1.946", "N 1.954"], "atoms_near_the_dopant_ang": ["Y 0.000 0.000 0.000", "N 0.000 2.073 -0.658", "N -1.795 -1.036 -0.658", "N 1.795 -1.036 -0.658", "N 0.000 0.000 2.198", "N 0.000 0.000 -3.105", "Ga 0.000 1.902 -2.573", "Ga -1.647 -0.951 -2.573", "Ga 1.647 -0.951 -2.573", "Ga -1.608 2.822 0.054", "Ga 3.248 -0.019 0.054", "Ga 1.608 2.822 0.054", "Ga -1.640 -2.803 0.054", "Ga -3.248 -0.019 0.054", "Ga 1.640 -2.804 0.054", "Ga 0.000 1.859 2.700", "Ga -1.610 -0.929 2.700", "Ga 1.610 -0.929 2.700", "N 3.168 1.829 -0.580", "N 0.000 -3.658 -0.580", "N -3.168 1.829 -0.580", "N -1.590 2.761 2.013", "N 3.186 -0.004 2.013", "N 1.590 2.761 2.013", "N -1.596 -2.758 2.013", "N -3.186 -0.003 2.013", "N 1.596 -2.758 2.013"]}, "lattice_strain": {"method": "r²SCAN in VASP 6.6.1 (our patched build): the doped cell's stress, less the undoped cell's and corrected for the plane waves' cutoff and the forces left on its atoms, over the host's stiffness. This is the strain that would free the cell, to first order, averaged over the dopant's orientations. It includes the free carriers' own effect. The bands below are at the undoped lattice, and the gap's further change is the undoped host's under this strain, in r²SCAN.", "known_error": "Against measured lattices, for 17 dopants in Si, Ge, diamond, GaAs, GaSb and two oxides, the median error in the strain over the dopants' density was 0.25 Å³, or 9%, with every sign right, which passed our check. In those oxides, Nb's in SrTiO₃ was 1% too large, and Sn's in In₂O₃ 37% too small. It has no layered host.", "mean_linear_strain_percent": 0.229, "by_axis_percent": {"across c": 0.265, "along c": 0.156}, "linear_strain_over_the_dopants'_density_ang3": 3.75, "gap's_further_change_eV": -0.043}, "bands": {"method": "Each method is a self-consistent run in VASP 6.6.1 (our patched build) on the structure above, with a Gaussian smearing of 0.08 eV and no spin–orbit coupling. Our own script unfolds its orbitals by projecting them on the host's Bloch states. A doped cell's band edge is where most of the weight of the host's edge state has gone, so the dopant's own states may lie in the gap beyond it. Where the dopant splits degenerate states, an edge or valley is the mean of those that fold onto one k-point of the cell. Changes are from the same cell with no dopant, and an edge's own shift is against the mean potential at the cores of the host's atoms beyond the dopant's neighbours. A share on an atom is that of the weight within all the atoms' spheres. Carriers count as free where over half of their orbital (or 35%, if that gives a whole number of them) lies on the host's few states nearest the edge, or nearly all on its nearest dozen, and the edge itself holds some. Two filled orbitals that share one such state evenly count as one. The plane waves reach 430 eV, with the PAW files Ga_d_GW, N_GW and Y_sv. The array folds host states near the conduction edge onto each other, and the dopant's self-consistent potential mixes them. The scattering potential is the root-mean-square matrix element between those that first become nearly level, about 0.65 eV from the edge and 0.40 Å⁻¹ apart, times the cell's volume. Where a second band is nearly level at the same wavevector, the mean includes the element with it too, which may be zero by symmetry. In the Born approximation the rate of scattering between them goes as its square. It isn't a mobility, and says nothing of scattering between other states. It's left out where the dopant mixes them strongly with further levels. Levels are from the doped cell's valence edge, and their ranges are over the k-points that were run. The dopant's own are the states with over a quarter of their weight on it, within the energies that were looked at.", "known_error": "For 11 isovalent dopants in tetrahedral hosts and In₂O₃, HSE06's change of gap, with the lattice free, always had the measured sign, and a median error of 0.02 eV, or 18% (15 to 34% in the meta-GGAs). It missed our check on the differences between one host's dopants. In our tests on F in ZnO and Al in Si, a cutoff of 620 eV with finer grids moved the meta-GGAs' change of gap, Fermi level and mass by at most 1%. For Al in 54 atoms of Si, a finer k-mesh moved HSE06's by 3%, 1% and under 1%. The array's shape matters. For 147 dopants in two shapes of cell, scaled to one concentration, r²SCAN's change of gap differed by a median of 0.012 eV (28% of it), and for one in ten by over 0.04 eV, or more than its own size. ", "r²SCAN, a meta-GGA": {"k_mesh": "3×3×3, through Γ", "spin": "It was run without spin.", "outcome": "It gives no free carriers.", "undoped_gap_eV": 2.326, "gap_change_eV": 0.046, "conduction_edge": {"shift_eV": 0.026, "weight_kept_percent": 98, "on_the_dopant_percent": 0.5}, "valence_edge": {"shift_eV": -0.02, "weight_kept_percent": 99, "on_the_dopant_percent": 0.5}, "gap_between_the_cell's_filled_and_empty_bands_at_the_k_points_run_eV": 2.371, "conduction_band_at_the_level_that_one_electron_for_each_dopant_would_reach": {"slope_over_the_undoped_band's": 1.0, "with_only_the_seven_nearest_put_down_to_the_array": 0.99, "with_the_array's_own_slowing": 0.99, "weight_kept_percent": 98, "on_the_dopant_percent": 0.5, "mostly_in_its_shell": "s", "on_the_replaced_atom_when_undoped_percent": 0.5}, "scattering_potential_for_electrons_eV_ang3": 25.0}, "TASK, a meta-GGA made for band gaps": {"k_mesh": "3×3×3, through Γ", "spin": "It was run without spin.", "outcome": "It gives no free carriers.", "undoped_gap_eV": 2.982, "gap_change_eV": 0.049, "conduction_edge": {"shift_eV": 0.029, "weight_kept_percent": 98, "on_the_dopant_percent": 0.4}, "valence_edge": {"shift_eV": -0.021, "weight_kept_percent": 99, "on_the_dopant_percent": 0.4}, "gap_between_the_cell's_filled_and_empty_bands_at_the_k_points_run_eV": 3.031, "conduction_band_at_the_level_that_one_electron_for_each_dopant_would_reach": {"slope_over_the_undoped_band's": 1.0, "with_only_the_seven_nearest_put_down_to_the_array": 0.99, "with_the_array's_own_slowing": 0.99, "weight_kept_percent": 98, "on_the_dopant_percent": 0.4, "on_the_replaced_atom_when_undoped_percent": 0.5}, "scattering_potential_for_electrons_eV_ang3": 28.0, "dopant's_own_levels": [{"shell": "d", "lies": "in the conduction band", "mean_eV": 6.0, "range_eV": [5.85, 6.1], "filled_percent": 0, "on_the_dopant_percent": 33}], "energies_looked_at_eV": [-1.2, 6.5]}, "LAK, a meta-GGA made for gaps and bonding": {"k_mesh": "3×3×3, through Γ", "spin": "It was run without spin.", "outcome": "It gives no free carriers.", "undoped_gap_eV": 2.699, "gap_change_eV": 0.046, "conduction_edge": {"shift_eV": 0.026, "weight_kept_percent": 98, "on_the_dopant_percent": 0.5}, "valence_edge": {"shift_eV": -0.02, "weight_kept_percent": 99, "on_the_dopant_percent": 0.5}, "gap_between_the_cell's_filled_and_empty_bands_at_the_k_points_run_eV": 2.743, "conduction_band_at_the_level_that_one_electron_for_each_dopant_would_reach": {"slope_over_the_undoped_band's": 1.0, "with_only_the_seven_nearest_put_down_to_the_array": 0.99, "with_the_array's_own_slowing": 0.99, "weight_kept_percent": 98, "on_the_dopant_percent": 0.5, "mostly_in_its_shell": "s", "on_the_replaced_atom_when_undoped_percent": 0.5}, "scattering_potential_for_electrons_eV_ang3": 25.0, "dopant's_own_levels": [{"shell": "d", "lies": "in the conduction band", "mean_eV": 5.54, "range_eV": [5.38, 5.67], "filled_percent": 0, "on_the_dopant_percent": 34}], "energies_looked_at_eV": [-1.2, 6.2]}, "no_result": {"HSE06": "It wasn't run in this cell."}, "agreement": "The methods agree on the number of free carriers. At the undoped lattice the gap widens in r²SCAN, TASK and LAK."}, "run_times": ["PBEsol relaxation of a doped cell in VASP, 6 runs (72 atoms): 274 to 443 s each on 8 vCPUs (AMD EPYC).", "r²SCAN relaxation of a doped cell in VASP, 3 runs (72 to 144 atoms): 1,295 to 6,575 s each on 32 vCPUs (AMD EPYC, Intel Xeon).", "r²SCAN bands of the doped cell in VASP (144 atoms): 2,969 s on 32 vCPUs (AMD EPYC).", "r²SCAN bands of the undoped cell in VASP (144 atoms): 2,691 s on 32 vCPUs (AMD EPYC).", "TASK bands of the doped cell in VASP (144 atoms): 2,944 s on 32 vCPUs (AMD EPYC).", "TASK bands of the undoped cell in VASP (144 atoms): 1,520 s on 32 vCPUs (AMD EPYC).", "LAK bands of the doped cell in VASP (144 atoms): 1,505 s on 32 vCPUs (AMD EPYC).", "LAK bands of the undoped cell in VASP (144 atoms): 2,446 s on 32 vCPUs (AMD EPYC).", "r²SCAN stress of the doped cell in VASP (144 atoms): 3,802 s on 32 vCPUs (AMD EPYC).", "r²SCAN stress of the undoped cell in VASP (144 atoms): 1,853 s on 32 vCPUs (AMD EPYC)."]}